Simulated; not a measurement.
{"formula": "Ba2Br3Cl", "space_group": "Pn-3m", "property": "band gap", "method": {"name": "HSE06, without phonons or spin–orbit coupling, but for the values that name the coupling", "program": "dft"}, "structure": {"origin_choice": 2, "cell": {"a": 7.579}, "sites": [["Ba", "4b", 0, 0, 0], ["Br", "6d", 0.25, 0.75, 0.75], ["Cl", "2a", 0.25, 0.25, 0.25]], "relaxed_in": "r²SCAN+rVV10", "starting_structure": "a calculated one from the Alexandria database"}, "values": {"band_gap_eV": 5.97, "gap_type": "direct", "valence_top_at": "Γ", "conduction_bottom_at": "Γ", "least_direct_gap_eV": 5.97, "band_gap_with_spin_orbit_eV": 5.91}, "ground_state": {"method": "r²SCAN+rVV10", "program": "dft", "energy_above_hull_meV_per_atom": 52, "band_gap_eV": 5.27, "magnetic_order": "none"}, "notes_on_the_results": {"notes": ["The gap with spin–orbit coupling is HSE06's, less the 0.06 eV that the coupling takes from the gap in r²SCAN on this structure."], "on_the_method": {"known_error": "In our tests on ten ionic halides to which it gave 4 to 6 eV, HSE06 was 1.1 to 2.6 eV narrower than the measured band gap."}}, "run_times": {"this_property": ["HSE06 single point with band energies (12 atoms, 3×3×3 k-mesh, bands at 2 k-points): 21 s on 16 vCPUs (Intel Xeon).", "r²SCAN single point, 2 runs (12 atoms): 5 s (3×3×3 k-mesh) and 8 s (5×5×5 k-mesh) on 4 vCPUs (Intel Xeon).", "r²SCAN single point with band energies, 2 runs (12 atoms, 3×3×3 k-mesh): 7 s (bands at 2 k-points) and 10 s (bands at 14 k-points) on 4 vCPUs (Intel Xeon).", "r²SCAN+SOC single point with band energies (12 atoms, 3×3×3 k-mesh, with a search for the band edges over many further k-points): 5 s on 16 vCPUs (AMD EPYC).", "Together these used 8.9 vCPU-minutes.", "Of these, the runs added for a study of the band edges with spin–orbit coupling (methods run: r²SCAN, r²SCAN+SOC) used 3.3 vCPU-minutes.", "A calculation may also rest on runs that weren't added for it."]}}